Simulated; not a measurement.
{"formula": "CuNb3O8", "space_group": "P2_1/c", "property": "point defect", "of": {"defect": "O vacancy", "site": ["O", "4e", 0.1475, 0.0734, 0.4527]}, "method": {"name": "r²SCAN supercell at one k-point, searched from several starting structures in PBEsol, relaxed in VASP, given its energies by single points in our DFT code, corrected for its size, and set against HSE06's band edges", "program": "VASP 6.6.1 for the supercells' structures, with our DFT code for their energies, our DFT code for the band edges and the permittivity, and pydefect 0.10.1 for the correction", "known_error": "Seven anion vacancies' levels were 0.6 eV from measured ones on average; formation energies were 0.5 eV off for Schottky and Frenkel pairs, nearly all in halides, and a like calculation of neutral oxygen vacancies was 0.8 eV off. All those tests but the oxygen vacancies' had VASP's energies for the supercells, and not our DFT code's. The cells weren't relaxed again in our DFT code, which would usually change the energies only slightly."}, "notes": ["O₂ is taken as no richer than at 1000 K and 1 bar, and all else is at 0 K.", "Only the nearest neighbours are listed, so longer bonds may be left out.", "The remaining notes are on the crystal's structure and ground state.", "r²SCAN binds monovalent Cu in oxides too weakly against divalent Cu and the metal, by about 0.1 eV for each Cu atom in our test against measurement. So it makes Cu₂O unstable against CuO and Cu, though the real one is stable.", "r²SCAN puts Cu's and Ag's filled d levels too high, so such a compound's gap is typically 0.8 to 1.5 eV too narrow, and can close."], "caution": "Some of these results are doubtful; see the notes after them.", "values": {"host_band_gap_eV": 1.77, "stable_charges": [2, 0, -2], "further_charges_may_be_stable": true, "transition_levels": [{"charges": "+2/0", "above_valence_band_eV": 1.03, "below_conduction_band_eV": 0.74}, {"charges": "0/-2", "above_valence_band_eV": 1.45, "below_conduction_band_eV": 0.32}], "formation_energy_with_fermi_level_at_valence_band_top_eV": {"+2": 1.63, "0": 3.69, "-2": 6.59}, "formation_energy_with_fermi_level_in_mid_gap_eV": 3.4, "growth_for_these_energies": {"favours_the_defect": "most", "chemical_potentials_from_elements_at_0_K_eV": {"O": -1.54}, "in_equilibrium_with": ["the phases into which the crystal would decompose, in its place", "elemental Cu", "solid CuO from the Materials Project"]}}, "structure": {"cell": {"a": 7.523, "b": 5.047, "c": 15.314, "beta": 107.35}, "sites": [["Cu", "4e", 0.2409, 0.244, 0.0801], ["Nb", "4e", 0.0164, 0.7448, 0.1645], ["Nb", "4e", 0.2478, 0.7494, 0.4242], ["Nb", "4e", 0.4911, 0.2378, 0.3324], ["O", "4e", 0.0032, 0.0692, 0.0987], ["O", "4e", 0.0849, 0.581, 0.7844], ["O", "4e", 0.1475, 0.0734, 0.4527], ["O", "4e", 0.2349, 0.6025, 0.1549], ["O", "4e", 0.2782, 0.0781, 0.8452], ["O", "4e", 0.3507, 0.6028, 0.5387], ["O", "4e", 0.416, 0.0724, 0.2182], ["O", "4e", 0.4585, 0.5737, 0.8995]], "relaxed_in": "r²SCAN", "starting_structure": "a calculated one from the Materials Project"}, "ground_state": {"method": "r²SCAN", "program": "our DFT code", "energy_above_hull_meV_per_atom": 18, "magnetic_order": "none"}, "notes_on_the_results": {"notes": ["Charges from +2 to −4 were calculated, in a supercell of 96 atoms whose images lie 9.1 Å apart. There, at one mean-value k-point, away from Γ, VASP relaxed 21 defect structures with PBEsol, and then, with r²SCAN, the best at each charge that the defect held. A relaxation stops, often at its first step in the second functional, once it is predicted to gain under 4 meV more in the first or 8 meV in the second, and that gain is counted. One that runs out of steps may have up to 50 meV left. The size correction (after Kumagai and Oba) uses a static permittivity of 28 to 54 by axis. Of three sites it is on the one that is lowest at a charge of +2, by 0.08 and 0.47 eV in PBEsol. Its other charges were started only there, and on another site its levels may differ. Of the eight sites that O has, only three were calculated.", "Aligned by the mean electrostatic potential, HSE06's valence-band top lies 0.70 eV below r²SCAN's, and its conduction-band bottom 0.24 eV above r²SCAN's, whose gap is 0.84 eV with the supercell's settings. Unless it is said below, a deep level stays put while those edges move, so its depth changes by that edge's shift.", "The formation energies and levels are from single points in our DFT code with r²SCAN, at the same k-point, on the structures that VASP relaxed: the perfect cell's and the defect's at charges of +2, +1, 0, −1 and −2, and also as the trapped electron distorts it. The elements' energies are our DFT code's too, as the chemical potentials are. The structures, the spins, the orbitals that decide which states count and the relaxation that follows a capture are VASP's. So are r²SCAN's own gap and band edges above. Any other structure's energy is VASP's, plus the two codes' difference at the nearest of those charges.", "The level (+2/0) takes more than one electron at once (negative U), and there the charge +1 lies 0.28 eV higher with its electron self-trapped (and its self-interaction taken out). The level (0/−2) is where those two charges cross, but the charge −1 may be stable between them, since its hole might trap itself in so polar a crystal, and no distortion that would trap it was calculated. The charge of 0 may not be stable at all, since the state at a charge of −1 may lie lower.", "At a charge of +2, its 2 nearest Nb (at first 1.91 to 2.04 Å away) move by 0.2 to 0.4 Å outwards, and its nearest Cu (at first 2.08 Å away) moves about 0.25 Å outwards. At a charge of 0, one Cu atom nearby moves 1.2 Å towards the site, and then has 5 O at 2.26 to 2.72 Å and 2 Nb at 2.70 Å. At a charge of −2, one Cu atom nearby moves 1.0 Å towards the site, and then has 3 O at 2.23 to 2.42 Å and 2 Nb at 2.66 Å.", "These energies put the crystal 18 meV per atom above its competing phases of other formulas, which is within the functional's error, so it is taken as level with them, which narrows the chemical potentials' range or fixes them.", "The following capture's numbers are only for information, and aren't settled, since one of its two states is never stable. At a charge of +1 the defect can capture a hole from the valence-band top, which frees 1.31 eV. The atoms then move, by 1.1 amu^½ Å in mass-weighted distance, and give 0.28 eV to phonons, so the emission peaks at 1.03 eV. Of that relaxation, 0.15 eV is the correction for the cell's size, mostly for the ions' polarisation beyond it. The motion and its forces are only those within the cell. By the forces that set off that motion, the phonons' mean energy is 77 meV, and so the Huang–Rhys factor is 3.6. That makes the band 0.34 eV wide at half its height in the cold, and 0.36 eV at 300 K. The two states' parabolas cross 0.95 eV up, which is the classical barrier to capture without light. Any error in HSE06's gap passes into these energies. This capture is at the level (+2/+1), 1.31 eV above the valence-band top and 0.47 eV below the conduction-band bottom. That isn't among the levels above, since the state at a charge of +1 misses being stable by 0.28 eV where it comes nearest. In that state the electron traps itself. 46% of its orbital is on one Nb, with 26% in all on three more Nb nearby. The first Nb's 6 bonds to O, of 1.88 to 2.11 Å, lengthen by between 0.00 and 0.04 Å.", "These further numbers aren't settled. A state at a charge of −1 isn't counted, since this method can't put a further, loosely held electron on the same footing as the trapped first one. If it is counted, then by r²SCAN's own states, at +2, +1, 0, −1, −2 and −3, without the trapped one, the metastable (−1/−2) lies 0.50 eV below the conduction-band bottom. A carrier in a wide orbital is counted from its band edge there, and moves with it from r²SCAN to HSE06. The energy of so spread an electron depends on the cell. At its one k-point, the perfect crystal's lowest empty level lies 0.04 eV above the conduction-band bottom.", "With the Fermi level at the valence-band top, the formation energy is 2.93 eV at a charge of +1. By these runs that charge is never stable."]}, "run_times": {"this_property": ["Our DFT code, r²SCAN single point (48 atoms, 18 k-points): 26 s on 4 vCPUs (AMD EPYC).", "Our DFT code, HSE06 single point with band energies (48 atoms, 32 k-points, bands at 2 k-points): 9.2 min on 32 vCPUs (AMD EPYC).", "Our DFT code, r²SCAN single point with band energies (48 atoms, 36 k-points, bands at 4 k-points): 18 s on 16 vCPUs (AMD EPYC).", "Our DFT code, r²SCAN DFPT Γ-point phonons, permittivity and Born charges with their ground state (48 atoms, 48 k-points, further k-points of its own for the field's response): 11 min on 16 vCPUs (AMD EPYC).", "pydefect, finite-size charge corrections, 27 runs: 2 to 6 s each on 4 vCPUs, summing to 79 s.", "Our DFT code, r²SCAN single point, 7 runs (1 k-point): from 34 s (96 atoms) to 4.2 min (95 atoms, spin-polarised, charged cell) on 4 vCPUs (Intel Xeon), summing to 13 min.", "Our DFT code, r²SCAN single point with band energies (48 atoms, 36 k-points, bands at 12 k-points): 57 s on 4 vCPUs (Intel Xeon).", "Its runs, timed or not, include those on the perfect crystal, and any on an element, but not those behind its hull of competing phases."]}}